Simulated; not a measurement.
{"formula": "K3Hg2CdF9", "space_group": "P-3m1", "property": "band gap", "method": {"name": "HSE06, without phonons or spin–orbit coupling, but for the values that name the coupling", "program": "dft", "known_error": "In our tests on 31 oxides and halides of Zn, Cd, Ga, In, Ge, Sn or Sb, HSE06's gap was nearly always narrower than the measured one, by 0.55 eV on average."}, "notes": ["HSE06's band edges were sought on its k-mesh, at points where the ground state's bands lie at or near their edges, and where its own levels pointed to a narrower gap. So a place that symmetry doesn't fix is usually taken from those bands, and is only rough.", "The change that spin–orbit coupling makes to the gap is from HSE06 made self-consistent with it.", "Coordinates of k are in the reciprocal axes of the conventional cell."], "values": {"band_gap_eV": 3.08, "gap_type": "indirect", "valence_top_at": "M", "conduction_bottom_at": "Γ", "least_direct_gap_eV": 3.46, "least_direct_gap_at": "near k = (0.06, 0, 0.14)", "band_gap_with_spin_orbit_eV": 2.97, "least_direct_gap_with_spin_orbit_eV": 3.35}, "structure": {"cell": {"a": 6.338, "c": 7.735}, "sites": [["K", "1a", 0, 0, 0], ["K", "2d", "1/3", "2/3", 0.2908], ["Hg", "2d", "1/3", "2/3", 0.8226], ["Cd", "1b", 0, 0, 0.5], ["F", "3e", 0.5, 0, 0], ["F", "6i", 0.1576, 0.8424, 0.674]], "relaxed_in": "r²SCAN", "starting_structure": "a calculated one from the Alexandria database"}, "ground_state": {"method": "r²SCAN", "program": "dft", "energy_above_hull_meV_per_atom": 47, "band_gap_eV": 1.84, "band_gap_with_spin_orbit_eV": 1.74, "magnetic_order": "none"}, "run_times": {"this_property": ["HSE06 single point with band energies, 2 runs (15 atoms): 15 s (18 k-points, bands at 2 k-points) and 16 s (36 k-points, bands at 4 k-points) on 16 vCPUs.", "HSE06+SOC single point with band energies (15 atoms, 18 k-points, bands at 2 k-points): 2.5 min on 16 vCPUs (Intel Xeon).", "Together these used 49 vCPU-minutes."]}}